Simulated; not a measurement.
{"material": "amorphous SiO₂/largely crystalline HfO₂ with an oxide layer of Nd, at 3.6×10¹⁴ cations/cm²", "family": "thinner and thicker dipole layers between amorphous silica and largely crystalline hafnia", "design": {"dopant": "Nd", "codopant": null, "share": 50, "cations": 4}, "added_cations_1e14_per_cm2": {"Nd": 3.63}, "method": "Learned potentials made this structure. NEP89 quenched the two films, and PET-MAD relaxed them, and then, with every mass set to 25 u, melted the middle of the stack at 5000 K, held it at 3200 K for 4.5 ps, cooled it to 1400 K in 9 ps and then to 100 K, and relaxed it. r²SCAN in our DFT code at 500 eV (PAW, Γ point, dipole correction) then relaxed it for up to 12 steps, towards 0.12 eV/Å. Atoms tagged 0 stayed where the potentials put them, and those tagged 2 moved as one body. The undoped stacks' and crystalline oxides' values were calculated beforehand in our DFT code, with the same PAW files. A threshold shift is the vacuum step of a blank, which is the same stack with a layer of HfO₂, less this stack's. The learned potential is poor for open 4f shells, so it melted La in place of Nd, and only the DFT relaxation tells the two apart. There Nd is trivalent, with its 4f electrons held in the core, so their levels are left out of the gap. The blank's layer has as many cations as this one. What HSE06 adds to the blank is taken from a blank with eight. No cell was tested for whether bonds still join the silica to the hafnia.", "check_against_measurements": "At this dose the method failed its check. With La, Al and Y, mean shifts from the blank were 0.165 V off, where predicting no shift gives 0.166, though the three came out in the measured order. From the stack with no layer, which wasn't the check's zero, they were 0.05 V off. The measured values were interpolated or scaled from other doses, and the other elements and quantities are unchecked at this one. No measured shift was compared for Nd.", "limits": "There is no silicon channel, gate metal or fixed charge, and the layer was put at the interface by hand. The potentials have no explicit long-range electrostatics. PET-MAD's energies favour large dipoles more than r²SCAN's do, so it probably exaggerates differences between layers. The slab's free faces can set its gap. The melt's height is fixed by an assumed volume for each oxide, which the added thickness mostly repeats.", "note": "This is one small glass. Its step scatters from glass to glass by 0.6 to 1.2 V, depending on the layer, so only the mean of many is a prediction. A state's shares are as our DFT code divides it among the atoms, and another division would give other shares.", "caution": "Some of these results are doubtful; see the notes after them.", "zero_of_the_shifts": "The blank only adds HfO₂ to HfO₂, which should shift nothing, yet its vacuum step lies 0.21 ± 0.05 V from that of the stack with no layer, for an unknown cause. So the zero of these shifts is unsure by about that much, and those from the blank were mostly more negative than the measured ones.", "threshold_shift_of_all_cells_V": {"mean": -0.3, "standard_error": 0.073, "cells": 127, "mean_from_the_stack_with_no_layer": -0.086}, "r2SCAN": {"vacuum_step_hafnia_less_silica_eV": -1.469, "slab_gap_eV": 4.062, "highest_filled_state_shares": {"Si": 0.03, "O": 0.95, "Hf": 0.0, "Nd": 0.01}, "lowest_empty_state_shares": {"Si": 0.0, "O": 0.4, "Hf": 0.58, "Nd": 0.02}, "threshold_shift_V": -0.747, "largest_force_left_eV_per_angstrom": 0.097, "dopants": {"Nd": {"effective_coordination_number": 5.91, "oxygen_bond_angstrom": 2.423, "share_of_its_oxygens_on_Si": 0.5, "share_of_its_oxygens_on_Hf": 0.64}}, "Si_O_Si_bridges": 40, "oxygens_on_one_Si": 16, "O_O_bonds": 0}, "structure_from_the_learned_potentials": {"cell_angstrom": [10.5, 10.5, 28.0], "elements": "Si O Si Si Si O O Si O O Si O O O O O Si O Si O O O O Si O Si Si O O O O Si O O O Si Si Si O O O Si Si Si Si O Si O O O O O O Si O O Si O O O O O O O O O Si O O Si O O Hf Hf O O O O Hf O Hf O O O O O O O Hf O O O O Hf Hf O O O Hf Hf O O Hf Hf O O O Hf O O O O O O O Hf Hf O Hf O O O O O O O O Hf O Hf O Hf Hf O O Hf O Hf O Hf O Hf Hf O O Nd Nd O Nd O O O O Nd", "tags": "0001010000011000011101010110001101000011101101101010110000110100111010112122212111221112112122221221222122112211222122111122111212112112212211111111111111", "positions_angstrom": [[4.517, 4.554, 6.211], [3.075, 4.313, 6.905], [4.161, 9.939, 6.228], [6.234, 0.308, 14.015], [8.043, 7.101, 6.294], [4.31, 0.794, 10.272], [4.951, 3.144, 5.555], [3.866, 0.668, 8.709], [1.1, 3.578, 8.571], [8.564, 9.489, 8.66], [5.426, 1.963, 6.572], [9.732, 9.122, 11.161], [6.284, 3.829, 13.733], [9.339, 2.092, 8.299], [1.422, 2.11, 6.464], [8.844, 5.83, 5.697], [1.598, 0.598, 7.045], [2.458, 0.525, 15.384], [4.748, 1.601, 11.627], [7.375, 10.055, 10.844], [9.036, 8.365, 6.356], [1.542, 8.61, 12.098], [6.899, 2.22, 7.137], [5.438, 7.943, 13.467], [2.257, 0.732, 8.523], [4.891, 6.407, 11.032], [8.361, 8.957, 10.241], [7.51, 6.721, 7.792], [4.508, 1.939, 7.926], [8.569, 0.456, 6.403], [10.188, 8.347, 13.943], [8.224, 6.338, 11.712], [5.689, 4.797, 7.318], [2.357, 6.204, 13.121], [2.621, 10.382, 6.009], [6.006, 6.187, 8.09], [9.541, 4.578, 6.413], [8.461, 1.982, 6.918], [5.578, 6.117, 9.626], [3.604, 2.555, 12.208], [8.028, 7.372, 10.459], [9.264, 9.726, 7.192], [10.188, 4.191, 11.849], [2.704, 7.554, 12.298], [1.624, 3.633, 7.018], [0.032, 0.286, 12.842], [0.101, 9.206, 12.604], [5.227, 0.574, 5.757], [3.437, 7.105, 10.912], [0.638, 4.596, 6.154], [7.28, 5.0, 11.486], [5.017, 7.252, 7.37], [2.452, 5.74, 17.394], [1.414, 1.769, 15.434], [9.304, 4.631, 8.047], [4.519, 5.859, 5.22], [5.155, 7.275, 5.743], [0.322, 10.137, 7.237], [5.782, 7.391, 11.968], [7.774, 4.944, 18.627], [6.736, 7.377, 5.359], [9.742, 5.731, 11.637], [4.384, 8.617, 5.322], [4.37, 9.854, 7.868], [8.071, 6.903, 13.199], [9.69, 3.352, 10.485], [6.132, 4.072, 12.145], [8.979, 3.137, 5.896], [3.814, 8.301, 13.315], [10.008, 3.449, 8.932], [1.257, 4.103, 11.879], [4.736, 4.967, 11.854], [3.672, 2.964, 21.26], [5.397, 8.01, 18.152], [8.916, 1.553, 20.774], [3.674, 1.592, 22.734], [1.925, 4.082, 20.957], [3.79, 3.336, 19.107], [0.174, 2.967, 21.255], [3.803, 4.683, 14.87], [5.613, 4.333, 18.614], [9.356, 3.356, 12.954], [5.421, 1.553, 20.774], [3.67, 6.852, 22.705], [9.527, 3.704, 16.833], [10.462, 8.16, 19.079], [5.826, 3.422, 16.856], [1.927, 9.339, 20.946], [6.078, 1.196, 17.496], [8.22, 1.405, 17.428], [7.173, 4.412, 22.778], [8.931, 7.674, 16.726], [3.669, 4.41, 22.78], [0.176, 8.222, 21.226], [5.421, 5.56, 22.343], [8.921, 4.079, 20.963], [1.617, 8.384, 16.927], [3.679, 9.648, 22.764], [8.926, 0.297, 22.351], [1.71, 7.172, 18.587], [5.421, 4.08, 20.968], [0.175, 4.412, 22.772], [7.176, 8.218, 21.23], [2.753, 4.038, 13.169], [0.172, 6.852, 22.698], [5.418, 6.807, 20.752], [6.827, 2.703, 19.126], [8.812, 6.708, 18.587], [5.43, 9.336, 20.948], [1.925, 6.812, 20.747], [10.418, 1.196, 15.677], [6.19, 9.837, 17.93], [7.17, 1.594, 22.735], [0.177, 9.65, 22.764], [0.175, 1.593, 22.725], [8.81, 3.036, 18.529], [3.677, 8.219, 21.227], [7.17, 6.852, 22.706], [5.827, 4.974, 15.404], [6.292, 9.179, 14.017], [4.33, 8.543, 16.482], [7.222, 7.812, 19.097], [8.917, 6.808, 20.748], [7.179, 9.649, 22.769], [7.832, 5.287, 15.404], [3.571, 8.135, 19.044], [0.375, 5.744, 15.335], [1.924, 5.56, 22.336], [0.137, 5.684, 18.418], [7.17, 2.966, 21.261], [3.958, 0.97, 17.909], [9.172, 6.791, 14.894], [8.922, 5.56, 22.338], [5.938, 0.905, 15.512], [7.671, 0.948, 13.64], [5.428, 0.298, 22.352], [1.929, 1.556, 20.772], [0.824, 4.59, 16.869], [8.925, 9.337, 20.946], [1.928, 0.298, 22.35], [5.445, 6.783, 14.584], [2.231, 1.98, 18.671], [2.993, 9.966, 16.934], [1.795, 2.73, 16.813], [5.158, 0.616, 12.839], [8.491, 2.731, 14.966], [9.912, 9.926, 17.207], [1.546, 2.937, 14.345], [8.823, 1.135, 11.62], [6.056, 2.626, 11.367], [5.441, 6.021, 17.437], [1.428, 0.236, 18.099], [0.28, 2.821, 19.101], [2.944, 6.862, 15.337]]}, "structure_after_r2SCAN": {"cell_angstrom": [10.5, 10.5, 28.0], "elements": "Si O Si Si Si O O Si O O Si O O O O O Si O Si O O O O Si O Si Si O O O O Si O O O Si Si Si O O O Si Si Si Si O Si O O O O O O Si O O Si O O O O O O O O O Si O O Si O O Hf Hf O O O O Hf O Hf O O O O O O O Hf O O O O Hf Hf O O O Hf Hf O O Hf Hf O O O Hf O O O O O O O Hf Hf O Hf O O O O O O O O Hf O Hf O Hf Hf O O Hf O Hf O Hf O Hf Hf O O Nd Nd O Nd O O O O Nd", "tags": "0001010000011000011101010110001101000011101101101010110000110100111010112122212111221112112122221221222122112211222122111122111212112112212211111111111111", "positions_angstrom": [[4.517, 4.554, 6.211], [3.075, 4.313, 6.905], [4.161, 9.939, 6.228], [6.222, 0.47, 13.928], [8.043, 7.101, 6.294], [4.29, 0.83, 10.263], [4.951, 3.144, 5.555], [3.866, 0.668, 8.709], [1.1, 3.578, 8.571], [8.564, 9.489, 8.66], [5.426, 1.963, 6.572], [9.632, 9.313, 11.175], [6.252, 3.921, 13.65], [9.339, 2.092, 8.299], [1.422, 2.11, 6.464], [8.844, 5.83, 5.697], [1.598, 0.598, 7.045], [2.332, 0.714, 15.19], [4.714, 1.73, 11.555], [7.327, 10.252, 10.779], [9.036, 8.365, 6.356], [1.469, 8.721, 11.953], [6.899, 2.22, 7.137], [5.354, 8.137, 13.378], [2.257, 0.732, 8.523], [4.852, 6.535, 10.986], [8.286, 9.102, 10.237], [7.51, 6.721, 7.792], [4.508, 1.939, 7.926], [8.569, 0.456, 6.403], [10.157, 8.572, 13.89], [8.19, 6.454, 11.627], [5.689, 4.797, 7.318], [2.313, 6.378, 13.042], [2.621, 10.382, 6.009], [6.006, 6.187, 8.09], [9.541, 4.578, 6.413], [8.461, 1.982, 6.918], [5.56, 6.149, 9.618], [3.565, 2.695, 12.103], [7.963, 7.515, 10.42], [9.264, 9.726, 7.192], [10.162, 4.296, 11.793], [2.658, 7.709, 12.196], [1.624, 3.633, 7.018], [0.134, 0.475, 12.732], [0.097, 9.39, 12.539], [5.227, 0.574, 5.757], [3.399, 7.224, 10.825], [0.638, 4.596, 6.154], [7.24, 5.12, 11.438], [5.017, 7.252, 7.37], [2.366, 5.939, 17.249], [1.294, 1.964, 15.237], [9.304, 4.631, 8.047], [4.519, 5.859, 5.22], [5.155, 7.275, 5.743], [0.322, 10.137, 7.237], [5.722, 7.556, 11.898], [7.669, 5.165, 18.435], [6.736, 7.377, 5.359], [9.69, 5.819, 11.517], [4.384, 8.617, 5.322], [4.37, 9.854, 7.868], [8.06, 7.076, 13.088], [9.664, 3.363, 10.481], [6.088, 4.186, 12.065], [8.979, 3.137, 5.896], [3.736, 8.499, 13.208], [10.008, 3.449, 8.932], [1.235, 4.274, 11.75], [4.696, 5.106, 11.835], [3.553, 3.213, 21.052], [5.273, 8.22, 17.962], [8.796, 1.802, 20.567], [3.555, 1.841, 22.527], [1.806, 4.331, 20.75], [3.678, 3.539, 18.902], [0.054, 3.216, 21.048], [3.759, 4.846, 14.753], [5.505, 4.546, 18.426], [9.344, 3.493, 12.926], [5.302, 1.802, 20.566], [3.551, 7.1, 22.498], [9.441, 3.908, 16.658], [10.341, 8.412, 18.867], [5.768, 3.615, 16.686], [1.808, 9.587, 20.738], [5.975, 1.4, 17.371], [8.138, 1.587, 17.264], [7.054, 4.661, 22.571], [8.836, 7.911, 16.545], [3.55, 4.658, 22.573], [0.057, 8.471, 21.019], [5.302, 5.809, 22.136], [8.802, 4.328, 20.756], [1.514, 8.558, 16.687], [3.559, 9.897, 22.557], [8.806, 0.546, 22.144], [1.581, 7.4, 18.378], [5.301, 4.329, 20.76], [0.056, 4.661, 22.565], [7.056, 8.467, 21.023], [2.735, 4.21, 13.035], [0.053, 7.101, 22.49], [5.299, 7.056, 20.544], [6.721, 2.923, 18.941], [8.694, 6.938, 18.399], [5.311, 9.585, 20.741], [1.806, 7.06, 20.54], [10.288, 1.421, 15.471], [6.079, 10.037, 17.749], [7.051, 1.843, 22.528], [0.058, 9.898, 22.557], [0.056, 1.842, 22.518], [8.716, 3.241, 18.341], [3.558, 8.468, 21.02], [7.051, 7.101, 22.499], [5.766, 5.159, 15.263], [6.246, 9.339, 13.952], [4.225, 8.724, 16.285], [7.1, 8.029, 18.901], [8.798, 7.057, 20.541], [7.06, 9.898, 22.562], [7.783, 5.456, 15.241], [3.441, 8.385, 18.836], [0.351, 5.944, 15.189], [1.805, 5.809, 22.129], [0.022, 5.928, 18.222], [7.051, 3.214, 21.054], [3.842, 1.145, 17.718], [9.149, 6.966, 14.772], [8.803, 5.808, 22.131], [5.896, 1.113, 15.392], [7.68, 1.072, 13.577], [5.309, 0.546, 22.145], [1.809, 1.804, 20.565], [0.744, 4.782, 16.72], [8.806, 9.586, 20.739], [1.809, 0.547, 22.142], [5.343, 6.962, 14.474], [2.129, 2.149, 18.469], [2.878, 10.148, 16.725], [1.672, 2.902, 16.634], [5.136, 0.779, 12.78], [8.343, 2.939, 14.867], [9.832, 10.124, 16.937], [1.494, 3.149, 14.186], [8.842, 1.247, 11.624], [6.009, 2.762, 11.261], [5.339, 6.226, 17.245], [1.313, 0.417, 17.883], [0.186, 3.07, 18.907], [2.915, 7.0, 15.222]]}, "notes_on_the_results": {"known_limit": "Where our DFT code holds a lanthanide's 4f shell in the core, it uses pslibrary's PAW files with an added f projector. That projector was set by agreement with VASP, so a repeat in VASP isn't wholly independent. "}, "run_times": ["melt and quench of 2 cells with the learned potential PET-MAD, 64 runs (154 atoms): 2,499 to 5,071 s each on 4 vCPUs (AMD EPYC, Intel Xeon).", "r²SCAN relaxation in our DFT code, 127 runs (154 atoms): 107 to 627 s each on 16 vCPUs (AMD EPYC, Intel Xeon).", "HSE06 single point in our DFT code, 4 runs (154 atoms): 523 to 857 s each on 16 vCPUs (AMD EPYC, Intel Xeon)."]}